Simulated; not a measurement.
{"formula": "Nb3VSn2C2", "space_group": "P3m1", "property": "optical response and colour of a metal", "method": {"name": "r²SCAN", "program": "dft", "known_error": "In our tests on 21 metals, its reflectance near 633 nm missed the measured one by 4 percentage points in the median, but by 19 to 28 in copper, TiN and AuAl₂, and in an earlier test by 38 in VN."}, "notes": ["The spectrum is that of independent particles, without local fields or spin–orbit coupling. The free electrons' damping isn't calculated, but taken as 0.1 eV. The transitions between bands are smeared by 0.1 eV, and their lifetimes, which would smooth peaks and dips, are left out.", "A reflectance is a flat surface's at normal incidence, and the colour is that of its mirror reflection in daylight. They and ε are means over polarisations. The film is free-standing and has that mean ε, and the sunlight is AM1.5G. The sphere is far smaller than the wavelength, and a value for a range is a mean over photon energy. The dip is the lowest clear local minimum from 390 to 750 nm, and its place is only rough.", "The lowest plasmon is taken as the first energy at which ε₁ rises through zero with an ε₂ under 2, or under 5 if that zero is sharp. The strongest peak of energy loss can lie far higher. Over 8 eV ε₁ often grazes zero, so the plasmon can be many eV wide, and another zero could have counted. Its energy hasn't been tested against measurement.", "The remaining notes are on the crystal's structure and ground state.", "r²SCAN puts grey tin, the reference for Sn, about 0.1 eV per atom too far below white tin, the metal (against the real difference in Mehl et al., arXiv:2010.07168). So a metal's formation energy can be about 0.1 eV too high for each Sn atom, as our fit to measured intermetallics also finds, with a wide scatter. That changes its energy above the hull only where elemental Sn is a competing phase."], "structure": {"cell": {"a": 3.234, "c": 13.538}, "sites": [["Nb", "1a", 0, 0, 0], ["Nb", "1a", 0, 0, 0.344], ["Nb", "1b", "1/3", "2/3", 0.514], ["V", "1b", "1/3", "2/3", 0.8476], ["Sn", "1a", 0, 0, 0.6866], ["Sn", "1b", "1/3", "2/3", 0.1725], ["C", "1c", "2/3", "1/3", 0.4291], ["C", "1c", "2/3", "1/3", 0.9149]], "relaxed_in": "r²SCAN", "starting_structure": "a calculated one from the Open Quantum Materials Database"}, "values": {"unscreened_plasma_energy_of_free_electrons_eV": 5.04, "least_unscreened_plasma_energy_over_polarisations_eV": 3.56, "polarisation_of_plasmon_and_onset": "across c", "lowest_plasmon_eV": 18.08, "interband_onset_eV": null, "reflectance_percent": {"450 nm": 46, "550 nm": 47, "633 nm": 50, "650 nm": 51}, "permittivity_at_633_nm": {"ε1": -1.1, "ε2": 16}, "dip_in_reflectance": {"wavelength_nm": 480, "reflectance_percent": 43}, "interband_ε2": {"0.5 eV": 52, "0.75 eV": 51, "1 eV": 38, "1.25 eV": 28, "1.5 eV": 23, "2 eV": 15, "3 eV": 16, "5 eV": 15}, "plasmonic_quality_−ε1/ε2_at_633_nm": 0.07, "colour_CIELAB": {"L*": 74, "a*": 2, "b*": 1, "C*": 3}, "sunlight_absorbed_by_an_opaque_piece_percent": 41, "daylight_through_a_10_nm_film_percent": 30, "width_of_hyperbolic_range_eV": 0.0, "absorption_of_a_small_sphere_in_water_um2_per_um3": {"400 to 700 nm": 15, "700 to 1350 nm": 5.6}, "mean_interband_ε2_from_800_to_2500_nm": 38}, "ground_state": {"method": "r²SCAN", "program": "dft", "energy_above_hull_meV_per_atom": 22, "magnetic_order": "none"}, "notes_on_the_results": {"notes": ["The free electrons' plasma energy is 5.04 eV (5.6 across c and 3.6 along c). The plasmon is given for light polarised across c, where the crystal conducts best. That polarisation's ε₁ first rises through zero at 1.96 eV, but with an ε₂ of 13 that is too damped to count as a plasmon. The lowest zero that is sharp, or has little loss, is the plasmon at 18.08 eV.", "Up to 8 eV, the mean ε₂ of the transitions between bands has local peaks of 17 at 2.9 eV and 16 at 5.1 eV. For light polarised across c, the ε₂ of the transitions between bands is already over 1 at 0.3 eV, the lowest energy that is looked at, so no onset is given. A clear window, in which it stays under 1 just above the plasmon, is looked for only where the plasmon lies under 5 eV.", "At 633 nm, by axis, ε is −0.05 + 13i across c and −3.1 + 22i along c. Depending on the polarisation, it reflects 46% across c and 58% along c, a contrast of 12 points.", "The absorption of a small sphere of it in water has no strong, clear peak between 0.5 and 5 eV, but rises to 31 μm² per μm³ by 5 eV. The sphere's plasmon needs ε₁ near −3.5 and a small ε₂.", "From 1.97 eV to 2.52 eV, ε₁ is negative for one polarisation and positive for another, and that is the widest of several such stretches. But to count as hyperbolic it has to be larger in size than ε₂ in both, and no such range is 0.05 eV wide. Within that stretch it comes nearest at 2.20 eV, where ε is 3.7 + 13i across c and −3.3 + 18i along c."]}, "run_times": {"this_property": ["r²SCAN single point with independent-particle optics (8 atoms, 676 k-points, 104 bands, k·p interpolation between the k-points): 1.7 min on 4 vCPUs (AMD EPYC)."]}}